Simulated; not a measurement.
{"formula": "Cu3(AsO4)2", "space_group": "P2_1/c", "property": "magnetic ground state among collinear orders", "method": {"name": "r²SCAN", "program": "dft", "known_error": "On insulators without a U in our tests, it told rightly whether a magnet has a net moment or is an antiferromagnet in 124 of 135, missed measured ordered moments by 0.4 μB on average, and gave an order to 9 of 22 that really have none. Its competing phases and elements may have used any of our builds. Put on one zero, their energies agreed within 0.13 meV per atom in nine of ten, but about one magnetic run in fifty ended in another state."}, "notes": ["The moments are spins alone, and a site's is that within a sphere whose radius is about 0.4 of its atom's shortest bond.", "A label such as Cu1 counts that element's sites, in the structure's order.", "A real form can lie above another if it is made at high pressure or temperature. DFT can also misrank two forms, as r²SCAN puts rutile above anatase, and hcp Co above bcc."], "caution": "Some of these results are doubtful; see the notes after them.", "values": {"magnetic_order": "antiferromagnetic", "kind_of_order_is_decided_in_this_method": true, "net_moment_μB_per_formula_unit": 0.0, "site_moments_μB": {"Cu1": [0.69, -0.69], "Cu2": [0.69, -0.69], "Cu3": [0.69, -0.69], "O2": [0.07, -0.07], "O3": [0.08, -0.08], "O5": [0.05, -0.05], "O8": [0.07, -0.07]}, "list_of_orders": [{"order": "the ground state's order (spins opposed in all of the Cu1–Cu2 pairs at 3.03 Å, all of the Cu1–Cu3 pairs at 3.10 Å, none of the Cu3–Cu3 pairs at 3.24 Å, none of the Cu1–Cu2 pairs at 3.25 Å and all of the Cu2–Cu3 pairs at 3.76 Å)", "energy_meV_per_magnetic_atom": -13.6}, {"order": "spins opposed in all of the Cu1–Cu2 pairs at 3.03 Å, all of the Cu1–Cu3 pairs at 3.10 Å, none of the Cu3–Cu3 pairs at 3.24 Å, none of the Cu1–Cu2 pairs at 3.25 Å and none of the Cu2–Cu3 pairs at 3.76 Å", "energy_meV_per_magnetic_atom": -13.6}, {"order": "spins opposed in all of the Cu1–Cu2 pairs at 3.03 Å, none of the Cu1–Cu3 pairs at 3.10 Å, all of the Cu3–Cu3 pairs at 3.24 Å, all of the Cu1–Cu2 pairs at 3.25 Å and none of the Cu2–Cu3 pairs at 3.76 Å", "energy_meV_per_magnetic_atom": -13.2}, {"order": "parallel spins", "energy_meV_per_magnetic_atom": 0}]}, "structure": {"cell": {"a": 6.303, "b": 8.654, "c": 11.357, "beta": 92.48}, "sites": [["Cu", "4e", 0.0921, 0.1906, 0.0684], ["Cu", "4e", 0.2416, 0.6609, 0.6326], ["Cu", "4e", 0.3825, 0.0271, 0.6221], ["As", "4e", 0.1037, 0.063, 0.3485], ["As", "4e", 0.4163, 0.6168, 0.3685], ["O", "4e", 0.0416, 0.2451, 0.3949], ["O", "4e", 0.0854, 0.0667, 0.6187], ["O", "4e", 0.1297, 0.0524, 0.2007], ["O", "4e", 0.2039, 0.6361, 0.4551], ["O", "4e", 0.3291, 0.5023, 0.9161], ["O", "4e", 0.3436, 0.657, 0.2247], ["O", "4e", 0.3931, 0.2437, 0.0824], ["O", "4e", 0.484, 0.0701, 0.8688]], "relaxed_in": "r²SCAN", "starting_structure": "a measured one from the Crystallography Open Database"}, "ground_state": {"method": "r²SCAN", "program": "dft", "energy_above_hull_meV_per_atom": 6}, "notes_on_the_results": {"notes": ["By their coarse meshes of k-points, the list's energies can be several meV off.", "The crystal lies 6 meV per atom above another structure of this formula, one from the Materials Project in space group P-1.", "Spins are opposed in all of the Cu1–Cu2 pairs at 3.05 Å and in all of the Cu1–Cu3 pairs at 3.10 Å.", "This is the lowest state found from 76 collinear starts. The list's distances and energies, per Cu, are from rougher runs with fewer k-points, on the structure relaxed from parallel spins. With the two compared states relaxed and with the full k-points, this state lies 14.4 meV per Cu below parallel spins. The list leaves out further states, from −12.1 up.", "Without a U, the gap in r²SCAN of a compound with moments on an open d shell can be several times too narrow."]}}